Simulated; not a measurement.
{"step": "CH2C* → CHC* + H*", "face": "Rh(100)", "about": "Part of a network of reactions for the thermal atomic layer deposition of Rh on itself. The slab was cut from the crystal at rev-vdW-DF2's lattice (a = 3.811 Å), and is 7.6 Å thick, with its lowest 60% of atoms held. In rev-vdW-DF2 its surface energy is 14% above that of the lowest face that was tried, (111). In rev-vdW-DF2's tests of this slab with Cl, CO and an adatom, a finer k-mesh than the energies' moved an energy of adsorption by up to 0.01 eV (0.6%), a wider cell (where the site was the same) by 0.007 eV (0.4%), and more held layers by 0.02 eV (1.1%), where the percentages are of those energies' mean size.", "method": "Plane-wave PAW DFT in our DFT code. rev-vdW-DF2 made the structures and vibrations, from starts that learned potentials proposed, and r²SCAN+rVV10, optB88-vdW and RPBE are single points on those structures. optB88-vdW is close kin to rev-vdW-DF2, so their agreement shows little, and RPBE has no dispersion, so it binds large fragments too weakly. A star marks what is adsorbed. Each fragment is alone in its cell on a clean face, where a film that grows is crowded and rough. Energies are electronic, with no zero-point energy unless they say so. The slab is Rh80, with its lowest 48 atoms held, in a cell of 1.16 nm² by 22.5 Å, with a dipole correction. Its k-mesh is 2×2 shifted for structures and 3×3 for energies, which are extrapolated from a Gaussian smearing of 0.2 eV. Each energy had a search for lower electronic states. rev-vdW-DF2's also tested for a magnet, and the other methods have spin only where it found one. Wavenumbers are with the slab held still, so by the reduced mass the stretch of a bond to one of its atoms is too low, by up to about half where that atom is much the lighter. Reactants and products are each at their lowest found, and apart, from runs that aren't among those timed here. Atoms count as bonded within 1.22 times the sum of their covalent radii plus 0.1 Å, and hollows of different stacking aren't told apart.", "search": "The learned potential PET-MAD began 18 scans and 40 guesses with the bonds half made, and refined the lowest, which it also tried at 24 other places. Another learned potential climbed from 32 copies of the lowest tops. DFT tried 2 of the lowest paths, and a lower one may exist. Moves between sites and conformers are taken to be faster than the step. One calculator jumped between all these structures, which is the likely cause of any warning on its trajectory's energy.", "known_errors": ["Against 15 barriers of small molecules on Ru, Rh, Ir and NiAl, derived from measurements (three are those of functionals that match molecular beams, one of them RPBE), the mean absolute error was 0.41 eV (46% of the mean size) in rev-vdW-DF2, 0.50 (55%) in r²SCAN+rVV10, 0.35 (39%) in optB88-vdW and 0.16 (18%) in RPBE. On average rev-vdW-DF2 put the 7 from the gas 0.56 eV (77%) too low, the 5 splittings on the surface 0.29 eV (31%) too low and the 3 recombinations 0.28 eV (22%) too high. In rev-vdW-DF2, 29 differences between them of over 0.2 eV (0.87 on average) were 58% off, and 86% had the right sign. So rev-vdW-DF2 missed our pass mark (0.2 eV and 25%, with differences under 50% off and 85% right in sign). RPBE met it. Trends between faces are barely tested. No measured case had a halogen, a precursor or a large ligand, or was on Mo or a silicide.", "A random 162 steps were searched again on PET-MAD alone, about three times as hard and from another seed. In rev-vdW-DF2 its top was over 0.1 eV lower (about 14% of a typical barrier) in 24, and that much higher in 11. Only 10 of the lower ones were converged saddles that lead to the products, and those were at most 0.5 eV lower.", "As a test of the program alone, VASP made r²SCAN+rVV10 single points on the same structures for 1099 steps of smaller fragments without spin. Its barriers differed from our DFT code's by a mean 0.004 eV (0.6% of their mean size), and by at most 0.03."], "outcome": "The top is a saddle that was converged on DFT's forces, with a negative curvature along its mode. DFT relaxations from its two sides gave the structures before and after it. Those could stop at 0.05 eV/Å, so either may be a shelf and no true minimum.", "top_above_the_reactants_eV": {"rev-vdW-DF2": 0.5, "r²SCAN+rVV10": 0.45, "optB88-vdW": 0.58, "RPBE": 0.59, "range": "0.14 eV, 26% of their mean size (0.13 eV without RPBE)"}, "reaction_energy_eV": {"rev-vdW-DF2": -0.15, "r²SCAN+rVV10": -0.25, "optB88-vdW": -0.1, "RPBE": -0.04, "range": "0.21 eV, 156% of their mean size (0.15 eV without RPBE)", "signs": "agree"}, "rates": {"about": "By transition-state theory, at kT/h over the highest in free energy of the top and the two sides, with no tunnelling, diffusion or count of equivalent paths. Where two fragments meet, a constant is per site, and is to be multiplied by both coverages. The adsorbate's atoms vibrate harmonically on a rigid slab, with imaginary modes and those under 50 cm⁻¹ raised to that, which understates the entropy of what is loosely bound.", "°C": [200, 300, 400], "forward": {"rev-vdW-DF2_zero_point_change_to_the_top_eV": -0.15, "rev-vdW-DF2_prefactor_over_the_top_at_300_°C_per_s": "8.8e+12", "log10_rate_constant_per_s": {"rev-vdW-DF2": [9.2, 9.9, 10.4], "r²SCAN+rVV10": [9.7, 10.3, 10.7], "optB88-vdW": [8.3, 9.2, 9.8], "RPBE": [8.2, 9.1, 9.7], "range": [1.5, 1.2, 1.0], "range_without_RPBE": [1.4, 1.1, 0.9]}}, "backward": {"rev-vdW-DF2_zero_point_change_to_the_top_eV": -0.01, "rev-vdW-DF2_prefactor_over_the_top_at_300_°C_per_s": "7.4e+12", "log10_rate_constant_per_s": {"rev-vdW-DF2": [5.9, 7.2, 8.1], "r²SCAN+rVV10": [5.4, 6.8, 7.7], "optB88-vdW": [5.6, 6.9, 7.8], "RPBE": [6.2, 7.4, 8.2], "range": [0.8, 0.6, 0.5], "range_without_RPBE": [0.5, 0.4, 0.4]}}}, "in_rev-vdW-DF2": {"apart": {"CH2C*": "C to 4 Rh; C to 1 Rh", "CHC*": "C to 4 Rh; C to 2 Rh", "H*": "H to 2 Rh"}, "along_the_path": {"before": {"eV_against_the_top_on_the_structures_mesh": -0.48, "parting_C2–H3_Å": 1.1, "bonded": "C to 4 Rh; C to 1 Rh"}, "top": {"eV_against_the_top_on_the_structures_mesh": 0.0, "parting_C2–H3_Å": 1.5, "bonded": "C to 4 Rh; C to 2 Rh; H to 1 Rh"}, "after": {"eV_against_the_top_on_the_structures_mesh": -0.64, "parting_C2–H3_Å": 2.64, "bonded": "C to 4 Rh; C to 2 Rh; H to 2 Rh"}}, "at_the_top": {"bonds_to_the_slab_Å": {"C1–Rh(s)": [2.02, 2.02, 2.24, 2.26], "C2–Rh(s)": [2.09, 2.15], "H3–Rh(s)": [1.65]}, "own_bonds_Å": {"C1–C2": 1.39, "C2–H4": 1.09}, "bader_charge_e": -0.43, "bader_charges_e": {"C1": -0.34, "C2": -0.22, "H3": 0.01, "H4": 0.12}, "work_function_eV": {"clean": 5.37, "with_it": 5.09}, "d_band_centre_of_the_bonded_atoms_when_clean_eV": -1.69, "largest_move_of_a_slab_atom_Å": 0.17, "wavenumbers_cm-1": "829i 190 294 350 376 411 488 731 1007 1257 1827 3081", "structure_Å": "C1 0.00 0.00 0.98; C2 -1.19 0.08 1.68; H3 -2.24 -0.99 1.59; H4 -1.40 0.28 2.73; Rh(s) -1.55 1.38 0.09; Rh(s) -1.55 -1.40 0.15; Rh(s) 1.19 1.37 0.08; Rh(s) 1.20 -1.35 0.08"}}, "run_times": ["a search for a fragment's poses with the learned potential PET-MAD (84 atoms): 254 s on 16 vCPUs (Intel Xeon).", "a search for a step's saddles with the learned potential PET-MAD (84 atoms): 580 s on 16 vCPUs (Intel Xeon).", "rev-vdW-DF2 search for a saddle and its ends in our DFT code, with the learned potential PET-MAD choosing the steps (84 atoms): 1,151 s on 16 vCPUs (Intel Xeon).", "rev-vdW-DF2 relaxation of a slab in our DFT code (80 atoms): 67 s on 16 vCPUs (Intel Xeon).", "rev-vdW-DF2 single point on a slab in our DFT code, with a search for lower electronic states, 3 runs (80 to 84 atoms): 26 to 531 s each on 16 vCPUs (AMD EPYC).", "r²SCAN+rVV10 single point on a slab in our DFT code, with a search for lower electronic states, 2 runs (80 to 84 atoms): 247 to 309 s each on 16 vCPUs (Intel Xeon).", "optB88-vdW single point on a slab in our DFT code, with a search for lower electronic states, 2 runs (80 to 84 atoms): 72 to 98 s each on 16 vCPUs (AMD EPYC, Intel Xeon).", "RPBE single point on a slab in our DFT code, with a search for lower electronic states, 2 runs (80 to 84 atoms): 41 to 105 s each on 16 vCPUs (Intel Xeon).", "searches for saddles and their ends with a learned potential, and not DFT (84 atoms): 10 s on one shared H100.", "rev-vdW-DF2 force constants of an adsorbate by finite differences in our DFT code (84 atoms): 562 s on 16 vCPUs (AMD EPYC)."]}